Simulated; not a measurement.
{"formula": "CaPb3", "space_group": "Pm-3m", "property": "surface energy and work function", "of": {"face": "(1 1 1)", "termination": "CaPb3, with CaPb3 at 2.84 Å beneath it as cut"}, "method": {"name": "r²SCAN on a slab", "program": "dft", "known_error": "In our r²SCAN tests, work functions were 0.2 eV too low on average and up to 0.7 (37 faces of 16 crystals), and five elements' mean surface energies within 21% of measurement; compounds' are untested."}, "notes": ["The surface stress is rough: in our test on one face of a metal, it went from 0.8 to 1.9 N/m with the mesh and the thickness.", "The cut breaks 14.3 Ca–Pb (3.47 Å) and 14.3 Pb–Pb (3.47 Å) bonds per nm², for the two new faces together.", "The slab is bare and stoichiometric. A learned potential (PET-OMat) chose its cut and starting positions, from which r²SCAN relaxed it. A reconstruction may have been missed, and no other thickness was tried.", "The values leave out spin–orbit coupling."], "caution": "The crystal's structure or ground state is in some doubt; see the notes after the results.", "values": {"surface_energy_J_per_m2": 0.46, "work_function_eV": 3.57, "tensile_surface_stress_averaged_over_directions_N_per_m": 0.7, "outer_atoms_move_out_from_slab_middle_A": {"Ca": -0.13, "Pb": -0.02}}, "structure": {"cell": {"a": 4.914}, "sites": [["Ca", "1a", 0, 0, 0], ["Pb", "3c", 0, 0.5, 0.5]], "relaxed_in": "r²SCAN", "starting_structure": "a measured one from the Crystallography Open Database", "slab": {"atoms": 20, "thickness_A": 14.2, "surface_cell": {"a": 6.95, "b": 6.95, "gamma": 60.0}}}, "ground_state": {"method": "r²SCAN", "program": "dft", "energy_above_hull_meV_per_atom": 0, "magnetic_order": "none"}, "notes_on_the_results": {"notes": ["The remaining notes are on the crystal's structure and ground state.", "Learned potentials relaxed some other structures of this formula and put them higher, and DFT didn't calculate them, so one may still be lower."]}, "run_times": {"this_property": ["The learned potential PET-OMat, first guess at the structure, which DFT may not use (4 atoms): 12 s on 4 vCPUs (AMD EPYC).", "The learned potential PET-OMat, screening and relaxations of candidate slabs, 3 runs (at most 112 atoms): from 38 s (1 face) to 1.8 min (9 faces) on 16 vCPUs (AMD EPYC), summing to 3.3 min.", "r²SCAN relaxation in a fixed cell, 2 runs (cell with vacuum): 26 s (12 atoms, 64 k-points, 5 steps) and 39 s (20 atoms, 36 k-points, 4 steps) on 4 vCPUs (Intel Xeon).", "r²SCAN relaxation in a fixed cell (32 atoms, 24 k-points, cell with vacuum, 5 steps): 91 s on 16 vCPUs (AMD EPYC).", "r²SCAN single point, 6 runs: from 18 s (4 atoms, 1,694 k-points) to 3.1 min (32 atoms, 48 k-points, cell with vacuum) on 4 vCPUs (Intel Xeon), summing to 5.7 min.", "r²SCAN relaxation in a fixed cell (16 atoms, 48 k-points, cell with vacuum, 5 steps): 29 s on 16 vCPUs (AMD EPYC).", "r²SCAN single point (16 atoms, 88 k-points, cell with vacuum): 30 s on 16 vCPUs (AMD EPYC).", "r²SCAN single point (4 atoms, 1,672 k-points): 35 s on 4 vCPUs (AMD EPYC).", "Together these used 2.1 vCPU-hours.", "These runs were for 4 cuts of its faces together."]}}